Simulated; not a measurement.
{"formula": "TiCr3Ga2C2", "space_group": "P3m1", "property": "orbital make-up of the electronic states", "method": {"name": "r²SCAN, with Löwdin's projections of the states", "program": "our DFT code", "known_error": "In our tests on 61 crystals, our DFT code and VASP agreed within 0.05 eV on a centre and 1 point on a share nine times in ten, but another choice of orbitals often changes a share by 10 to 60% of itself, and typically moves a centre by 0.1 eV, or by 0.3 for an early metal's d and 0.7 for a metal's p."}, "notes": ["Our DFT code projects the states on free atoms' orbitals, made orthogonal by Löwdin's method, and our own script averages over energy, so counts and shares are approximate.", "A shell's centre is the mean energy of the middle 80% of its filled states, over all its element's atoms, and its marks are the means around their 10% and 90% points. Its count includes its share of the bonds, so a formally empty shell has one too.", "Energies are from the Fermi level, and states are counted down to −17 eV. A shell may have gaps between its marks, so its centre is a mean and needn't be a level. Weight in a distant band can pull a mark far out, and the centre too.", "Densities of states are of both spins, and are converged to about 5%, except beside narrow peaks and in dips. Those at the Fermi level are averaged over about 0.1 eV, so beside a steep edge they take in its tail.", "The rest of the states lies in shells that aren't named, such as most elements' outer s, or in no orbital, as between the atoms. Most metals' empty p shells aren't projected on, so their neighbours' counts and shares take in part of that weight.", "The remaining notes are on the crystal's structure and ground state.", "r²SCAN puts the magnetic metals Cr, Fe and Co too low in energy beside many of their compounds, so one that has been made can seem unstable, most of all where that element is among its competing phases.", "r²SCAN can give a metal moments that are too large, or that the real one lacks, and can choose the wrong order."], "caution": "The crystal's structure or ground state is in some doubt; see the notes after the results.", "values": {"filled_shells": {"Ti 3d": {"electrons_per_atom": 2.8, "centre_eV": -2.61, "lower_mark_eV": -6.9, "upper_mark_eV": -0.6}, "Cr 3d": {"electrons_per_atom": 5.0, "centre_eV": -2.58, "lower_mark_eV": -6.2, "upper_mark_eV": -0.6}, "Ga 4s": {"electrons_per_atom": 1.2, "centre_eV": -6.31, "lower_mark_eV": -9.3, "upper_mark_eV": -2.8}, "Ga 4p": {"electrons_per_atom": 2.2, "centre_eV": -3.21, "lower_mark_eV": null, "upper_mark_eV": -1.0}, "C 2p": {"electrons_per_atom": 3.3, "centre_eV": -4.4, "lower_mark_eV": -6.0, "upper_mark_eV": -2.3}}, "states_at_the_fermi_level_per_eV_per_atom": 0.33, "mean_states_per_eV_per_atom_in_ranges_from_the_fermi_level": {"−1.5 to 0 eV": 0.58, "−0.3 to 0 eV": 0.36, "0 to 0.3 eV": 0.41, "0 to 1.5 eV": 0.54}, "shares_at_the_fermi_level_percent": {"Cr 3d": 57, "Ti 3d": 21, "Ga 4p": 12, "C 2p": 4, "Ga 4s": 2, "the rest": 3}, "states_at_the_fermi_level_per_eV_per_atom_of_its_element": {"Ti 3d": 0.55, "Cr 3d": 0.5, "Ga 4s": 0.02, "Ga 4p": 0.16, "C 2p": 0.059}}, "structure": {"cell": {"a": 2.993, "c": 12.697}, "sites": [["Ti", "1a", 0, 0, 0], ["Cr", "1a", 0, 0, 0.3378], ["Cr", "1b", "1/3", "2/3", 0.499], ["Cr", "1b", "1/3", "2/3", 0.8269], ["Ga", "1a", 0, 0, 0.6643], ["Ga", "1b", "1/3", "2/3", 0.1724], ["C", "1c", "2/3", "1/3", 0.418], ["C", "1c", "2/3", "1/3", 0.9046]], "relaxed_in": "r²SCAN", "starting_structure": "a calculated one from the Open Quantum Materials Database"}, "ground_state": {"method": "r²SCAN", "program": "our DFT code", "energy_above_hull_meV_per_atom": 44, "magnetic_order": "antiferromagnetic", "kind_of_order_is_decided_in_this_method": false}, "notes_on_the_results": {"notes": ["Part of Ga 4p lies far down, among the s bands, which pull its lower mark down to −7.8 eV, so that isn't given as a value.", "Within 1.5 eV of the Fermi level the density of states, per eV and atom and averaged over about 0.1 eV, is highest (0.89) at +0.70 eV. It stays above half of that from +0.18 to +0.93 eV. Within 1.5 eV of the Fermi level it is lowest (0.33) at the Fermi level.", "The remaining notes are on the crystal's structure and ground state.", "The magnetic order is undecided, since the lowest states are too close to rank with confidence."]}, "run_times": {"this_property": ["Our DFT code, r²SCAN single point with density of states (16 atoms, 588 k-points, 1,875-point k-mesh for the density of states, spin-polarised): 76 s on 16 vCPUs (AMD EPYC)."]}}